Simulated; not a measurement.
{"formula": "Ni2Pt2Cu3", "space_group": "C2/m", "property": "magnetic moments under pressure", "method": {"name": "r²SCAN, from cells of slightly less and more volume with the shape and atoms relaxed, at 0 K", "program": "dft", "known_error": "In our tests of r²SCAN on three strongly magnetic metals, the net moment's fall with pressure was within 12% of the measured one in two of them, but three times too small in YFe₂, and in 29 crystals whose d ln m/d ln V was 1 or more, another meta-GGA found no magnetic order in half, and typically differed by a factor of two in the rest."}, "notes": ["The values leave out spin–orbit coupling.", "The remaining notes are on the crystal's structure and ground state.", "r²SCAN can give a metal moments that are too large, or that the real one lacks, and can choose the wrong order."], "caution": "The crystal's structure or ground state is in some doubt; see the notes after the results.", "values": {"log_moment_slope_with_log_volume": 1.3, "hydrostatic_bulk_modulus_GPa": 201}, "structure": {"cell": {"a": 8.151, "b": 3.669, "c": 5.882, "beta": 98.21}, "sites": [["Ni", "4i", 0.1426, 0, 0.4337], ["Pt", "4i", 0.4257, 0, 0.2821], ["Cu", "2a", 0, 0, 0], ["Cu", "4i", 0.2876, 0, 0.8565]], "relaxed_in": "r²SCAN", "starting_structure": "a calculated one from the Alexandria database"}, "ground_state": {"method": "r²SCAN", "program": "dft", "energy_above_hull_meV_per_atom": 46, "magnetic_order": "antiferromagnetic", "kind_of_order_is_decided_in_this_method": false}, "notes_on_the_results": {"notes": ["With 2% less and more volume (steps of 0.02 in ln V), and the shape and atoms relaxed, in the same magnetic order, the pressure changes by +4.23 and −3.80 GPa, which is a bulk modulus of 201 GPa. Each 1% of volume changes a by 0.30%, b by 0.37% and c by 0.33%, and the angles too.", "The integral of the spin density's size, which is 0.32 μB per atom, changes by −2.65% when squeezed and by +2.56% when stretched, so d ln m/d ln V is 1.30.", "The remaining notes are on the crystal's structure and ground state.", "The magnetic order is undecided, since the lowest states are too close to rank with confidence."]}, "run_times": {"this_property": ["r²SCAN relaxation in a fixed cell, 9 runs (14 atoms, 540 k-points, spin-polarised): from 55 s to 2.9 min (both of those: 3 steps) on 16 vCPUs, summing to 17 min."]}}